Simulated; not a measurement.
{"formula": "MgO", "space_group": "P6_3mc", "property": "elastic stiffness", "method": {"name": "r²SCAN, from the stresses under strains of about 1% with the atoms relaxed, at 0 K", "program": "dft", "known_error": "In our tests of r²SCAN on semiconductors and insulators without moments, the bulk modulus was typically 6% from the measured one (167 crystals), and the shear modulus 4%, mostly too high (57)."}, "notes": ["The constants are the independent ones, in Voigt's notation, with x along a and y in the plane of a and b.", "The first three moduli are a polycrystal's, as Hill's means of Reuss's and Voigt's bounds, and they give the sound speeds and the Debye temperature. The hydrostatic bulk modulus is a single crystal's, in the limit of zero pressure. The minimum conductivity is Cahill's estimate of what vibrations alone would carry in the same solid fully disordered, at high temperature, and isn't the crystal's.", "An elastically stable crystal can still have unstable vibrations.", "The remaining notes are on the crystal's structure and ground state.", "The gap in r²SCAN is typically 20 to 30% too narrow, by our tests."], "structure": {"cell": {"a": 3.247, "c": 10.397}, "sites": [["Mg", "2a", 0, 0, 0], ["Mg", "2b", "1/3", "2/3", 0.2486], ["O", "2a", 0, 0, 0.3087], ["O", "2b", "1/3", "2/3", 0.0591]], "relaxed_in": "r²SCAN", "starting_structure": "a calculated one from the Alexandria database"}, "values": {"bulk_modulus_GPa": 126, "shear_modulus_GPa": 52.2, "young_modulus_GPa": 138, "poisson_ratio": 0.32, "elastically_stable": true, "elastic_constants_GPa": {"C11": 201, "C12": 106, "C13": 78.5, "C33": 204, "C44": 50.6}, "density_g_per_cm3": 2.82, "hydrostatic_bulk_modulus_GPa": 125, "bulk_modulus_bounds_GPa": [125, 126], "shear_modulus_bounds_GPa": [51.8, 52.6], "universal_anisotropy_index": 0.09, "bulk_over_shear_modulus": 2.41, "young_moduli_along_x_y_z_GPa": [137, 137, 164], "linear_compressibilities_along_x_y_z_per_TPa": [2.49, 2.49, 2.99], "longitudinal_sound_speed_km_per_s": 8.32, "transverse_sound_speed_km_per_s": 4.3, "mean_sound_speed_km_per_s": 4.82, "debye_temperature_K": 629, "minimum_lattice_thermal_conductivity_W_per_m_K": 1.8}, "measured": ["Measured on MgO (Fm-3m): Debye temperature 946 K (limit as T approaches 0 K).", "Measured on MgO (periclase, Fm-3m): Debye temperature 946 K (single crystal).", "Measured on MgO (cubic, Fm-3m): Poisson's ratio 0.175 (polycrystal, 293 K).", "Measured on MgO (Fm-3m): Poisson's ratio 0.18 (295 K, Voigt-Reuss-Hill average of measured elastic constants).", "Measured on MgO (Fm-3m): Young's modulus 310 GPa (ceramic, 298 K).", "Measured on MgO (Fm-3m): Young's modulus 300 GPa (298 K).", "Measured on MgO (periclase, Fm-3m): bulk modulus 163 GPa.", "Measured on MgO (Fm-3m): bulk modulus 162.8 GPa (298 K, isothermal).", "Measured on MgO (Fm-3m): bulk modulus 160.3 GPa (ground-state structure, not zinc-blende).", "Measured on MgO (halite structure, Fm-3m): density 3.581 g/cm³ (calculated from X-ray cell).", "Measured on MgO (magnesia, Fm-3m): density 3.58 g/cm³.", "Measured on MgO (periclase, Fm-3m): density 3.58 g/cm³ (298 K).", "Measured on MgO (rock salt, Fm-3m): longitudinal speed of sound 9.7 km/s (polycrystal).", "Measured on MgO (rock salt, Fm-3m): longitudinal speed of sound 9.708 km/s (298 K, Hill average from single-crystal constants, ultrasonic pulse).", "Measured on MgO (rock salt, Fm-3m): longitudinal speed of sound 9.709 km/s (293 K, Hill average of single-crystal constants, resonance).", "Measured on MgO (periclase, Fm-3m): shear modulus 129.4 GPa.", "Measured on MgO (phase not stated): shear modulus 132 GPa (100 K, isotropic average).", "Measured on MgO (periclase, Fm-3m): shear modulus 130 GPa (298 K).", "Measured on MgO (rock salt, Fm-3m): transverse speed of sound 6.05 km/s (polycrystal).", "Measured on MgO (Fm-3m): transverse speed of sound 6.05 km/s (Voigt-Reuss-Hill average of measured elastic constants).", "Measured on MgO (rock salt, Fm-3m): transverse speed of sound 6.049 km/s (300 K, Hill average from single-crystal constants, ultrasonic pulse)."], "ground_state": {"method": "r²SCAN", "program": "dft", "energy_above_hull_meV_per_atom": 135, "magnetic_order": "none"}, "notes_on_the_results": {"notes": ["The remaining notes are on the crystal's structure and ground state.", "The crystal lies 135 meV per atom above another structure of this formula, a measured one (COD 9006768) in space group Fm-3m."]}, "run_times": {"this_property": ["r²SCAN relaxation in a fixed cell for the elastic constants, 3 runs (8 atoms, 243 k-points): from 5 s (1 step) to 18 s (4 steps) on 4 vCPUs (Intel Xeon), summing to 33 s.", "r²SCAN relaxation in a fixed cell for the elastic constants, 2 runs (8 atoms, 243 k-points): 10 s (4 steps) and 11 s (3 steps) on 16 vCPUs (Intel Xeon).", "Together these used 7.8 vCPU-minutes."]}}